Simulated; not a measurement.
{"formula": "MnZrF6", "space_group": "R-3", "property": "lattice thermal conductivity", "of": {"temperature_K": 300}, "method": {"name": "the phonons' Boltzmann equation with three-phonon, four-phonon and isotope scattering but none by spins, and wave-like tunnelling between branches, on forces from r²SCAN+U", "program": "The DFT code, phono3py 4.13 and FourPhonon 1.3, with our own scripts for the force constants", "known_error": "In our test of r²SCAN near 300 K on 7 crystals with such strongly damped phonons, it was typically a factor of 1.4 from the measured value, and mostly too low. None of those was a metal or a magnet, or held hydrogen."}, "notes": ["The crystal is taken as perfectly ordered, and any mixing of its elements on one kind of site, as in a solid solution, would usually lower the conductivity, and greatly if their masses differ widely.", "The conductivity is a mean over directions, for the perfect lattice as it is at 0 K, whether or not that survives to this temperature.", "The force constants were fitted to the forces in 84 randomly displaced supercells, with Born charges found by perturbation theory with PBEsol+U, on the crystal as relaxed in that, with a U of 3.9 eV on Mn.", "The forces are those of the antiferromagnetic state that was calculated, at 0 K. Heat that the spins carry is left out, and so is their scattering of phonons. That scattering would lower the lattice's part, above all where the spins are disordered. In our test at 300 K, MnF₂, MnO and MnTe, and NiO and Fe₂O₃ with a U, came out at 0.7 to 1.4 times their measured conductivities, but Cr₂O₃ at 3.4 times.", "The strongest bonds set the cubic forces' share, which says little of a loosely held atom.", "The carriers' medians are weighted by the heat that each mode carries, and that of the free path needn't be the product of the other two. These medians follow whichever modes still carry the heat, so more scattering can raise them.", "Branches are counted from the lowest at each wavevector.", "The phonons' mesh has 1,089 wavevectors, and a listed mode's share of the heat is that of all its equivalent wavevectors together. The modes nearest Γ also stand for the longer waves that the mesh misses, so their shares, and those of the lowest frequencies, depend on the mesh. The four-phonon rates are sampled at random, so the lifetime and share of a mode that is scattered mostly that way can be far off.", "Tunnelling between branches is in the conductivity, and is left out of the shares of the heat and of the medians.", "The heat capacity and the diffusivity too are the vibrations' alone.", "Wavevectors q are in the reciprocal axes of the conventional cell.", "The remaining notes are on the crystal's structure and ground state.", "In our tests on five chlorides and bromides, the gap in r²SCAN with a U was up to 1.5 eV too narrow. We have tested no fluoride, whose gap may be several eV too narrow.", "r²SCAN+U can choose the wrong magnetic order, or give one to a crystal that really has none."], "caution": "Some of these results are doubtful; see the notes after them.", "values": {"conductivity_W_per_m_K": 1.5, "conductivity_by_axis_W_per_m_K": {"a": 1.5, "b": 1.5, "c": 1.6}, "isotopically_pure_conductivity_W_per_m_K": 1.5, "conductivity_in_100_nm_grains_W_per_m_K": 1.5, "conductivity_by_axis_within_one_100_nm_grain_W_per_m_K": {"a": 1.4, "b": 1.4, "c": 1.6}, "frequency_below_which_heat_is_carried_in_100_nm_grains_cm-1": {"50%": 69, "90%": 256}, "percent_of_heat_by_the_lowest_three_branches_in_100_nm_grains": 58, "lattice_thermal_diffusivity_mm2_per_s": 0.71, "isochoric_heat_capacity_MJ_per_m3_K": 2.16, "heat_carriers": {"median_free_path_nm": 2.0, "median_speed_km_per_s": 2.1, "median_lifetime_ps": 0.9, "percent_of_heat_capacity_that_carries_half_the_heat": 6.4}, "frequency_below_which_heat_is_carried_cm-1": {"50%": 66, "90%": 253}, "percent_of_heat_by_frequency_cm-1": {"0 to 50": 34, "50 to 100": 32, "100 to 150": 9, "150 to 200": 8, "200 to 250": 6, "250 to 300": 7, "over 300": 3}, "percent_of_heat_by_branch": {"1": 27, "2": 21, "3": 12, "4": 4, "5": 4, "6": 3, "7 to 24": 30}, "modes_that_carry_the_most_heat": [{"branch": 1, "at": "q = (1/11, 0, 0)", "equivalent_wavevectors": 6, "frequency_cm-1": 12, "speed_km_per_s": 2.5, "lifetime_ps": 11, "percent_of_heat": 1.8}, {"branch": 2, "at": "q = (1/11, 0, 0)", "equivalent_wavevectors": 6, "frequency_cm-1": 16, "speed_km_per_s": 2.9, "lifetime_ps": 8.0, "percent_of_heat": 1.8}, {"branch": 2, "at": "q = (0, 1/11, 1/3)", "equivalent_wavevectors": 6, "frequency_cm-1": 21, "speed_km_per_s": 2.6, "lifetime_ps": 8.0, "percent_of_heat": 1.6}, {"branch": 1, "at": "q = (0, 1/11, 1/3)", "equivalent_wavevectors": 6, "frequency_cm-1": 18, "speed_km_per_s": 2.1, "lifetime_ps": 8.5, "percent_of_heat": 1.1}, {"branch": 1, "at": "q = (1/11, 0, 1/3)", "equivalent_wavevectors": 6, "frequency_cm-1": 16, "speed_km_per_s": 1.7, "lifetime_ps": 10, "percent_of_heat": 0.8}, {"branch": 3, "at": "q = (1/11, 0, 0)", "equivalent_wavevectors": 6, "frequency_cm-1": 21, "speed_km_per_s": 3.6, "lifetime_ps": 2.4, "percent_of_heat": 0.8}, {"branch": 2, "at": "q = (2/11, −1/11, 1/3)", "equivalent_wavevectors": 6, "frequency_cm-1": 30, "speed_km_per_s": 3.1, "lifetime_ps": 3.2, "percent_of_heat": 0.7}, {"branch": 1, "at": "q = (1/11, 0, 2/3)", "equivalent_wavevectors": 6, "frequency_cm-1": 35, "speed_km_per_s": 3.1, "lifetime_ps": 3.5, "percent_of_heat": 0.7}], "heat_capacity_weighted_anharmonic_linewidth_percent_of_frequency": 7.5, "cubic_forces_at_classical_thermal_displacements_percent_of_harmonic": 21, "four_phonon_percent_of_heat_carrying_phonons_scattering": 35, "tunnelling_percent_of_conductivity": 32}, "structure": {"cell": {"a": 5.638, "c": 14.336}, "sites": [["Mn", "3a", 0, 0, 0], ["Zr", "3b", 0, 0, 0.5], ["F", "18f", 0.0079, 0.4287, 0.2479]], "relaxed_in": "r²SCAN+U (U = 1.7 eV on Mn)", "starting_structure": "a guess, made by putting other elements into another crystal's structure, and relaxing or resizing it with learned potentials"}, "ground_state": {"method": "r²SCAN+U", "program": "dft", "energy_above_hull_meV_per_atom": 16, "magnetic_order": "antiferromagnetic"}, "notes_on_the_results": {"notes": ["The conductivity would be 46% higher without four-phonon scattering, and 2% lower in the relaxation-time approximation.", "Our own correction for the longest sound waves, which phono3py's mesh samples poorly, gives 3% of the conductivity.", "The grains' walls are taken to scatter every phonon. The conductivity in grains includes 0.48 W/(m K) of tunnelling, which was calculated again with the walls' scattering added to the modes' widths. The values by axis within one grain include tunnelling.", "Tunnelling isn't calculated again for the mean values without four-phonon scattering and with one isotope of each element, but is held at 0.48 W/(m K).", "By the fitted force constants, the lowest optical mode at Γ is 60 cm⁻¹, with 100% of its kinetic energy on F; and the lowest mode of the waves that double the cell, at q = (0, 1/2, 1), is 42 cm⁻¹, with 39% of its kinetic energy on F, 38% on Zr and 23% on Mn. A mode can be low because its atoms are heavy, so these shares needn't show which atom is held most loosely.", "At 300 K its phonons are strongly damped. Heat then also shifts their frequencies, which is left out, and can change the value by a third or more.", "A separate calculation of its harmonic spectrum, by frozen waves, found no imaginary mode at its own wavevectors.", "The remaining notes are on the crystal's structure and ground state.", "The crystal lies 16 meV per atom above another structure of this formula, one from our own calculations in space group C2/m."]}, "run_times": {"this_property": ["Drawing of randomly displaced supercells: 2 s on 4 vCPUs (Intel Xeon).", "r²SCAN+U single point, 88 runs (spin-polarised): from 8 s (48 atoms, 2×2×2 k-mesh) to 43 s (80 atoms, 6 k-points) on 16 vCPUs, summing to 33 min.", "PBEsol+U single point (16 atoms, 32 k-points, spin-polarised): 10 s on 4 vCPUs (AMD EPYC).", "PBEsol+U relaxation (16 atoms, 32 k-points, spin-polarised, 9 steps): 22 s on 4 vCPUs (AMD EPYC).", "PBEsol+U relaxation, 2 runs (16 atoms, spin-polarised, 2 steps): 7 s (32 k-points) and 12 s (196 k-points) on 16 vCPUs (AMD EPYC).", "PBEsol+U single point with band energies, 2 runs (16 atoms, 196 k-points, spin-polarised): 13 s (bands at 40 k-points) and 15 s (bands at 51 k-points) on 16 vCPUs (AMD EPYC).", "PBEsol+U DFPT permittivity and Born charges with their ground state (16 atoms, 32 k-points, further k-points of its own for the field's response, spin-polarised): 21 s on 16 vCPUs (AMD EPYC).", "phono3py and FourPhonon, phonon Boltzmann transport with three-phonon scattering and randomly sampled four-phonon processes, after a fit of force constants to given forces (8 atoms, 1,089 three-phonon q-points): 3.2 min on 16 vCPUs (AMD EPYC).", "Together these used 10 vCPU-hours."]}}